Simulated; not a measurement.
{"what": "the F 1s, Si 2p and O 1s XPS lines at a defect", "defect": "a vacancy of O", "passivant": "F", "place": "0.3 Å into the amorphous Si₄O₅N₂ from interface 1, Si(001) under Si₄O₅N₂", "stack": "Si₄O₅N₂ on Si(001)", "series": ["XPS lines: the passivants of one O vacancy (at O224, a vacancy of O) in a stack of Si₄O₅N₂ on Si(001), by the passivant"], "model": "The clean cell has 236 atoms and is 11.5 × 11.5 Å in the plane. It repeats 18 Å of Si and 11 Å of amorphous Si₄O₅N₂, with no vacuum. In the plane the Si has r²SCAN's lattice constant (a = 5.444 Å). The film is one small, fully bonded network of about 2.4 g/cm³, which stands in for the glass. The channel's atoms with one, two and three bonds to O or N number 4, 4 and 1 at interface 1, and 4, 5 and 3 at interface 2. The cell is one of 48 networks that were annealed by switching bonds under a model of springs, with six H atoms on chosen sorts of site. The learned potential PET-MAD relaxed the lowest, and r²SCAN chose among eight for a low energy, a clean gap, a small field in the channel and a usual density. The cell was aged until 47 anneals and pushes with PET-MAD proposed nothing that r²SCAN put 0.01 eV lower. r²SCAN then relaxed its atoms and its period. A real interface has many local structures, and this is only one.", "method": "XPS binding energies by ΔSCF in VASP 6.6.1, with plane waves to 420 eV and PAW potentials, in the screened hybrid HSE06, the meta-GGA r²SCAN and the GGA PBEsol, each self-consistent. A binding energy is the total energy with one core electron taken from one atom, less the ground state's, with the atoms held. The valence electrons relax about the hole. The hole is spherical and has no spin, and the other core electrons are frozen, so there are no multiplets, spin–orbit splittings, satellites or widths. The structures were relaxed beforehand in our DFT code's HSE06. The runs have the one k-point (¼, ¼, ¼). The electron leaves the cell, and the hole's periodic images are removed by this study's own solution of Komsa and Pasquarello's model, with the layers' calculated optical permittivities. That leaves a lone hole at its nearest interface, with the thick layer on each side going on for ever, and with any layer of under 8.5 Å between them as it is. No layer has free carriers. The defect has the lowest form that a search found near its site, from starts that were built by rule or proposed by learned potentials. It's named as it was built, and its bonds show what it became. Only a few of the added and near atoms have a hole. Most near ones were picked for a bond to an added atom or for the largest change of their potential in our DFT code, so they aren't typical. Each charge has the spin that a search for lower electronic states found in our DFT code, and keeps it with the hole. Of the charges that stayed at the defect, those given are up to three that HSE06 has lowest as the Fermi level crosses the gap of Si, with the one at its top, and the neutral one of a bare O vacancy. None under −4 was tried, and those over +4 only for some impurities and added protons. The defect's own images are removed by that model too, with static permittivities, and its cell is lined up with the clean stack at the far atoms. The PAW files are F, H, N, O and Si_GW. VASP's warning from BRMIX comes once, as a charged cell's run starts from neutral atoms' densities, and is harmless there. Where mixing didn't settle, a run went on by direct minimisation, and any error from FEXCP is that first try's.", "known_errors": "Against measurements, this study's HSE06 values (r²SCAN's at metals) were off on average by 0.32 eV (28.4%) in 55 shifts of atoms at interfaces or defects (with the right sign in 50 of the 51 of 0.3 eV or more), 0.33 eV (12.1%) in 16 shifts between layers (with the right sign in 16 of the 16 of 0.3 eV or more) and 0.42 eV (42% of a typical shift of 1 eV) in 38 lines counted from another element's or from a metal's Fermi level. Our marks are 25% with nine right signs in ten for each of the first two groups, and 0.5 eV for the third. By those, the first misses. Without GeO₂'s values, whose miss led us to change Ge's PAW file, the first group was 0.29 eV (26.6%) off, and the first misses. 49 more measured values have no calculated one. A measured peak's assignment to a bonding is itself often inferred, and some were measured on another shell, as Ga's and Ge's 3d. Of the shifts in the first two groups, Si's 36 were 0.20 eV (10.8%) off; O's 12 were 0.50 eV (32.1%) off. As a test of the frozen core, HSE06's shifts between gas molecules were set against all-electron ΔSCF in PySCF: F 1s was, on average over 9 shifts, 0.05 eV (3%) off, mostly too large; Si 2p was, on average over 5 shifts, 0.26 eV (12%) too large; O 1s was, on average over 15 shifts, 0.02 eV (1%) off. In r²SCAN, a cell of twice the area moved six shifts in three clean stacks by up to 0.04 eV (4% of a shift of 1 eV), and a 4 × 4 mesh of k-points by up to 0.01. A shift between two layers includes this model's interface dipole. Its error can only be judged from the band offsets, which have the functional's own error too. Over this study's defects the size checks average 0.02, 0.03 and 0.07 eV at charges 0, ±1 and ±2 (about 9, 3 and 6% of the initial-state changes), though far-reaching forms have none. At ±3 and ±4, where few have one, the correction for the defect's images averages 0.4 eV (25%). No higher charge has one, so those are the least sure. ", "notes": ["An unpaired electron splits the lines of the atoms that it lies on, and the values are of the mean.", "No value is given where the hole pulls an empty level under the filled ones, and draws electrons into it, which sudden photoemission need not do. That is so in r²SCAN and PBEsol for F237 in charge +1, Si110 in charge +1 and Si110 in charge 0, and in PBEsol for Si169 in charge +1.", "No value is given where it wasn't run, as r²SCAN's hole had drawn electrons into an empty level. That is so in HSE06 for Si110 in charge +1 and Si110 in charge 0.", "A hole and its periodic images can pull an empty level under the filled ones, and the lowest state then has electrons in that level, which sudden photoemission need not put there. Where that happened or was likely, or the run didn't settle, the value is instead that of the state which direct minimisation reaches from the ground state's orbitals, with no empty bands, of which VASP warns. That is so in r²SCAN for Si169 in charge +1."], "conventions": "A shift is positive where the binding energy is higher, and counts from a layer's mean line in the clean stack: Si 2p from that of the Si and O 1s from that of the amorphous Si₄O₅N₂. A mean line is that of the layer's regular inner atoms, with their mean initial state and the mean screening of up to three of them. A shift's initial-state part is that of the core's Kohn–Sham level in the ground state, and its final-state part is the rest, which comes from how the hole is screened. Each binding energy is calculated as a difference from the same line in a gas, and put on an absolute scale by the measured F 1s at 694.23 eV in HF (as given in Huang, J. Chem. Theory Comput., 20, 7990, 2024), Si 2p at 107.3 eV in SiH₄ (as given in Ozaki, arXiv:1607.05544, 2016) and O 1s at 539.9 eV in H₂O (as given in Huang, J. Chem. Theory Comput., 20, 7990, 2024). A shift uses no measured value. The valence edge of Si is its bulk's, at the layer's middle in the clean stack, in each functional's own bands, and a crystal's includes spin–orbit coupling. Its distance from this cell's last filled level is our DFT code's, with r²SCAN's for PBEsol. A measurement from the Fermi level is higher by that level's height over the edge. An IAO charge is an atom's charge in our DFT code's intrinsic atomic orbitals, in HSE06, without the hole. Atoms keep their numbers in the clean stack. A depth counts from the plane that divides two layers, which an interface's own atoms can lie on either side of. Both interfaces are Si(001) under Si₄O₅N₂. Added atoms follow the last. A change is an atom's binding energy with the defect, less its own in the clean stack. Places in Å count from the defect's centre, with z across the layers.", "mean_lines_of_the_clean_stack": [{"line": "Si 2p", "layer": "Si", "inner_atoms": 81, "of_which_a_hole_counts_in_the_mean": 1, "shift_eV": "the zero", "Si 2p binding energy from the valence edge of Si, eV": {"HSE06": 99.16, "r²SCAN": 99.3, "PBEsol": 99.62}, "standard_deviation_of_their_initial_state_shifts_in_PBEsol_eV": 0.12, "slope_of_the_layer's_initial_state_shifts_along_z_in_PBEsol_eV_per_nm": 0.03, "part of the line that is screening by the other layers, in the continuum model, eV": 0.02}, {"line": "Si 2p", "layer": "amorphous Si₄O₅N₂", "inner_atoms": 14, "of_which_a_hole_counts_in_the_mean": 3, "shift_eV": {"HSE06": 3.64, "r²SCAN": 3.76, "PBEsol": 3.39}, "Si 2p binding energy from the valence edge of Si, eV": {"HSE06": 102.8, "r²SCAN": 103.06, "PBEsol": 103.01}, "standard_deviation_of_their_initial_state_shifts_in_PBEsol_eV": 0.24, "slope_of_the_layer's_initial_state_shifts_along_z_in_PBEsol_eV_per_nm": -0.26, "part of the line that is screening by the other layers, in the continuum model, eV": -0.2}, {"line": "O 1s", "layer": "amorphous Si₄O₅N₂", "inner_atoms": 17, "of_which_a_hole_counts_in_the_mean": 3, "shift_eV": "the zero", "O 1s binding energy from the valence edge of Si, eV": {"HSE06": 532.01, "r²SCAN": 532.35, "PBEsol": 532.5}, "standard_deviation_of_their_initial_state_shifts_in_PBEsol_eV": 0.14, "slope_of_the_layer's_initial_state_shifts_along_z_in_PBEsol_eV_per_nm": -0.26, "part of the line that is screening by the other layers, in the continuum model, eV": -0.19}], "the_same_atoms_in_the_clean_stack": [{"atom": "Si110", "place": "1.1 Å into the Si from interface 1", "bonds_angstrom": {"O224": 1.648, "Si101": 2.339, "Si102": 2.379, "Si109": 2.507}, "iao_charge": 0.55, "Si 2p shift, eV": {"HSE06": 1.04, "r²SCAN": 1.05, "PBEsol": 0.93}, "parts_of_PBEsol's_shift_eV": {"initial_state": 0.66, "final_state": 0.27}}, {"atom": "Si169", "place": "1.7 Å into the amorphous Si₄O₅N₂ from interface 1", "bonds_angstrom": {"O224": 1.609, "O223": 1.637, "O206": 1.674, "N129": 1.77}, "iao_charge": 1.75, "Si 2p shift, eV": {"HSE06": 3.95, "r²SCAN": 4.04, "PBEsol": 3.63}, "parts_of_PBEsol's_shift_eV": {"initial_state": 1.95, "final_state": 1.68}}, {"atom": "O206", "place": "2.7 Å into the amorphous Si₄O₅N₂ from interface 1", "bonds_angstrom": {"Si169": 1.674, "Si176": 1.675}, "bond_angles_degrees": [146], "iao_charge": -0.9, "O 1s shift, eV": {"HSE06": 0.18, "r²SCAN": 0.17, "PBEsol": 0.14}, "parts_of_PBEsol's_shift_eV": {"initial_state": 0.47, "final_state": -0.33}}], "with_the_defect": [{"net_spin_moment_mu_B": 0, "Fermi levels at which our DFT code's HSE06 has it lowest of the charges that stayed at the defect, in eV over the valence edge of Si where that layer comes nearest, in a gap of 1.13 eV": [0.0], "place": "0.3 Å into the amorphous Si₄O₅N₂ from interface 1", "new_bonds_angstrom": {"Si110–F237": 2.03, "Si169–F237": 1.67}, "atoms_with_a_hole": [{"atom": "F237", "which": "added", "place": "0.3 Å into the amorphous Si₄O₅N₂ from interface 1", "bonds_angstrom": {"Si169": 1.667, "Si110": 2.031}, "bond_angles_degrees": [146], "iao_charge": -0.48, "F 1s binding energy from the valence edge of Si, eV": {"HSE06": 687.43}}, {"atom": "Si110", "which": "bonded to the added F", "place": "1.3 Å into the Si from interface 1", "bonds_angstrom": {"F237": 2.031, "Si101": 2.326, "Si102": 2.343, "Si109": 2.486}, "iao_charge": 0.34}, {"atom": "Si169", "which": "bonded to the added F", "place": "1.8 Å into the amorphous Si₄O₅N₂ from interface 1", "bonds_angstrom": {"O223": 1.617, "O206": 1.639, "F237": 1.667, "N129": 1.726}, "iao_charge": 1.79, "Si 2p shift, eV": {"HSE06": 5.31, "r²SCAN": 5.35}, "change_eV": {"HSE06": 1.36, "r²SCAN": 1.31}}, {"atom": "O206", "which": "2.5 Å from the defect's centre", "place": "2.7 Å into the amorphous Si₄O₅N₂ from interface 1", "bonds_angstrom": {"Si169": 1.639, "Si176": 1.701}, "bond_angles_degrees": [152], "O 1s shift, eV": {"r²SCAN": 1.08, "PBEsol": 0.96}, "parts_of_PBEsol's_shift_eV": {"initial_state": 1.28, "final_state": -0.32}, "change_eV": {"HSE06": 0.95, "r²SCAN": 0.91, "PBEsol": 0.82}, "parts_of_PBEsol's_change_eV": {"initial_state": 0.81, "final_state": 0.01}}], "near_atoms_angstrom": {"F237": [-0.02, 0.05, 0.02], "Si169": [0.55, 1.54], "Si110": [0.39, -1.17, -1.55], "O206": [-0.02, -0.77, 2.38], "O223": [2.02, 0.8, 1.26], "N129": [-0.19, 2.13, 1.83], "N131": [-3.14, -0.24, 0.18], "Si101": [-1.51, -0.49, -2.72], "O231": [-1.78, -2.42, 1.22], "Si102": [2.43, -0.38, -2.39], "Si176": [-0.94, -2.18, 2.58], "O203": [-2.54, 1.16, 2.51], "Si178": [-3.22, -1.87, 0.72], "Si116": [-3.43, -0.8, -1.45], "Si118": [0.47, 3.65, 1.12], "Si109": [0.34, -3.63, -1.22], "Si165": [-3.54, 1.06, 1.18], "Si160": [3.06, 2.08, 1.29], "Si171": [-1.49, 2.33, 2.96]}, "PBEsol's initial-state changes of the near atoms' lines, with no hole, eV": {"Si169 2p": 1.18, "Si110 2p": 0.95, "O206 1s": 0.81, "O223 1s": 0.79, "N129 1s": 0.65, "N131 1s": 0.38, "Si101 2p": 0.54, "O231 1s": 0.4, "Si102 2p": 0.53, "Si176 2p": 0.52, "O203 1s": 0.41, "Si178 2p": 0.33, "Si116 2p": 0.38, "Si118 2p": 0.43, "Si109 2p": 0.47, "Si165 2p": 0.34, "Si160 2p": 0.46, "Si171 2p": 0.43}}, {"net_spin_moment_mu_B": 1, "hirshfeld_spins_in_dft's_HSE06": {"Si110": 0.55}, "place": "2.1 Å into the amorphous Si₄O₅N₂ from interface 1", "new_bonds_angstrom": {"Si169–F237": 1.58}, "atoms_with_a_hole": [{"atom": "F237", "which": "added", "place": "3.9 Å into the amorphous Si₄O₅N₂ from interface 1", "bonds_angstrom": {"Si169": 1.577}, "iao_charge": -0.54, "F 1s binding energy from the valence edge of Si, eV": {"HSE06": 685.93, "r²SCAN": 686.3, "PBEsol": 686.35}}, {"atom": "Si110", "which": "3.5 Å from the defect's centre", "place": "1.1 Å into the Si from interface 1", "bonds_angstrom": {"Si101": 2.343, "Si102": 2.359, "Si109": 2.423}, "bond_angles_degrees": [108, 110, 111], "iao_charge": -0.05}, {"atom": "Si169", "which": "bonded to the added F", "place": "2.4 Å into the amorphous Si₄O₅N₂ from interface 1", "bonds_angstrom": {"F237": 1.577, "O223": 1.639, "O206": 1.654, "N129": 1.754}, "iao_charge": 1.81, "Si 2p shift, eV": {"HSE06": 4.38, "r²SCAN": 4.44, "PBEsol": 3.95}, "parts_of_PBEsol's_shift_eV": {"initial_state": 2.11, "final_state": 1.84}, "change_eV": {"HSE06": 0.42, "r²SCAN": 0.4, "PBEsol": 0.32}, "parts_of_PBEsol's_change_eV": {"initial_state": 0.16, "final_state": 0.16}}, {"atom": "O206", "which": "1.4 Å from the defect's centre", "place": "2.5 Å into the amorphous Si₄O₅N₂ from interface 1", "bonds_angstrom": {"Si169": 1.654, "Si176": 1.673}, "bond_angles_degrees": [170], "O 1s shift, eV": {"HSE06": 0.36, "r²SCAN": 0.33, "PBEsol": 0.26}, "parts_of_PBEsol's_shift_eV": {"initial_state": 0.63, "final_state": -0.37}, "change_eV": {"HSE06": 0.17, "r²SCAN": 0.16, "PBEsol": 0.11}, "parts_of_PBEsol's_change_eV": {"initial_state": 0.16, "final_state": -0.05}}], "near_atoms_angstrom": {"Si169": [0.03, 0.32, 0.37], "O206": [-0.74, -1.14, 0.41], "O223": [1.29, 0.49, -0.66], "F237": [0.64, 0.4, 1.82], "N129": [-0.85, 1.82, 0.13], "Si160": [2.38, 1.72, -0.59], "Si176": [-1.61, -2.54, 0.72], "Si171": [-2.21, 2.03, 1.18], "Si110": [-0.26, -1.54, -3.16], "O215": [3.34, 1.44, 0.67], "O212": [-1.63, 2.2, 2.69], "O231": [-2.51, -2.87, -0.59], "N131": [-3.8, -0.61, -1.61], "H148": [0.87, 3.82, 2.02], "O194": [1.19, -0.17, 4.35], "Si102": [1.72, -0.79, -4.18], "O190": [3.59, -0.84, 3.34], "Si101": [-2.11, -0.87, -4.43], "Si155": [-1.05, 2.68, 4.16]}, "PBEsol's initial-state changes of the near atoms' lines, with no hole, eV": {"Si169 2p": 0.16, "O206 1s": 0.16, "O223 1s": 0.21, "N129 1s": -0.01, "Si160 2p": 0.07, "Si176 2p": 0.08, "Si171 2p": -0.03, "Si110 2p": -0.56, "O215 1s": 0.07, "O212 1s": -0.02, "O231 1s": -0.03, "N131 1s": 0.08, "O194 1s": -0.15, "Si102 2p": 0.1, "O190 1s": -0.03, "Si101 2p": 0.19, "Si155 2p": -0.03}}, {"net_spin_moment_mu_B": 0, "place": "2.1 Å into the amorphous Si₄O₅N₂ from interface 1", "new_bonds_angstrom": {"Si169–F237": 1.59}, "atoms_with_a_hole": [{"atom": "F237", "which": "added", "place": "3.9 Å into the amorphous Si₄O₅N₂ from interface 1", "bonds_angstrom": {"Si169": 1.585}, "iao_charge": -0.55, "F 1s binding energy from the valence edge of Si, eV": {"HSE06": 685.39, "r²SCAN": 685.78, "PBEsol": 685.88}}, {"atom": "Si110", "which": "3.2 Å from the defect's centre", "place": "0.8 Å into the Si from interface 1", "bonds_angstrom": {"Si101": 2.373, "Si102": 2.394, "Si109": 2.447}, "bond_angles_degrees": [98, 100, 101], "iao_charge": -0.32, "Si 2p shift, eV": {"HSE06": -1.32, "r²SCAN": -1.3, "PBEsol": -1.12}, "parts_of_PBEsol's_shift_eV": {"initial_state": -1.05, "final_state": -0.07}, "change_eV": {"HSE06": -2.36, "r²SCAN": -2.35, "PBEsol": -2.05}, "parts_of_PBEsol's_change_eV": {"initial_state": -1.7, "final_state": -0.35}}, {"atom": "Si169", "which": "bonded to the added F", "place": "2.4 Å into the amorphous Si₄O₅N₂ from interface 1", "bonds_angstrom": {"F237": 1.585, "O223": 1.637, "O206": 1.655, "N129": 1.761}, "iao_charge": 1.79, "Si 2p shift, eV": {"HSE06": 3.88, "r²SCAN": 3.93, "PBEsol": 3.51}, "parts_of_PBEsol's_shift_eV": {"initial_state": 1.86, "final_state": 1.65}, "change_eV": {"HSE06": -0.07, "r²SCAN": -0.11, "PBEsol": -0.12}, "parts_of_PBEsol's_change_eV": {"initial_state": -0.09, "final_state": -0.03}}, {"atom": "O206", "which": "1.5 Å from the defect's centre", "place": "2.6 Å into the amorphous Si₄O₅N₂ from interface 1", "bonds_angstrom": {"Si169": 1.655, "Si176": 1.66}, "bond_angles_degrees": [175], "O 1s shift, eV": {"HSE06": -0.26, "r²SCAN": -0.27, "PBEsol": -0.26}, "parts_of_PBEsol's_shift_eV": {"initial_state": 0.27, "final_state": -0.53}, "change_eV": {"HSE06": -0.44, "r²SCAN": -0.43, "PBEsol": -0.4}, "parts_of_PBEsol's_change_eV": {"initial_state": -0.21, "final_state": -0.19}}], "near_atoms_angstrom": {"Si169": [0.03, 0.3, 0.36], "O206": [-0.74, -1.16, 0.5], "O223": [1.32, 0.48, -0.63], "F237": [0.64, 0.42, 1.81], "N129": [-0.85, 1.8, 0.12], "Si160": [2.39, 1.72, -0.57], "Si176": [-1.61, -2.56, 0.73], "Si110": [-0.29, -1.39, -2.83], "Si171": [-2.2, 2.01, 1.17], "O215": [3.35, 1.45, 0.7], "O212": [-1.63, 2.18, 2.69], "O231": [-2.52, -2.88, -0.57], "N131": [-3.81, -0.62, -1.61], "H148": [0.87, 3.81, 2.02], "O194": [1.19, -0.19, 4.35], "Si102": [1.63, -0.85, -4.15], "Si109": [-0.29, -3.83, -3.02], "Si101": [-2.02, -0.92, -4.38], "O190": [3.59, -0.85, 3.35]}, "PBEsol's initial-state changes of the near atoms' lines, with no hole, eV": {"Si169 2p": -0.09, "O206 1s": -0.21, "O223 1s": -0.15, "N129 1s": -0.28, "Si160 2p": -0.19, "Si176 2p": -0.21, "Si110 2p": -1.7, "Si171 2p": -0.26, "O215 1s": -0.16, "O212 1s": -0.23, "O231 1s": -0.28, "N131 1s": -0.19, "O194 1s": -0.28, "Si102 2p": -0.4, "Si109 2p": -0.52, "Si101 2p": -0.29, "O190 1s": -0.15}}], "agreement_of_the_functionals_on_the_changes": {"margin": 0.1, "all methods": {"on_each_atom's_sign": {"agree": 6, "disagree": 0, "too_close_to_tell": 1}, "on_each_pair's_order": {"agree": 21, "disagree": 0}}, "r²SCAN against HSE06": {"on_each_atom's_sign": {"agree": 6, "disagree": 0, "too_close_to_tell": 1}, "on_each_pair's_order": {"agree": 21, "disagree": 0}, "mean_difference": -0.02, "mean_absolute_difference_as_percent_of_the_mean_size": 3.1, "mean_absolute_difference_in_changes_between_atoms_as_percent_of_their_mean_size": 2.1}, "PBEsol against HSE06": {"on_each_atom's_sign": {"agree": 5, "disagree": 0, "too_close_to_tell": 1}, "on_each_pair's_order": {"agree": 15, "disagree": 0}, "mean_difference": 0.00167, "mean_absolute_difference_as_percent_of_the_mean_size": 15.6, "mean_absolute_difference_in_changes_between_atoms_as_percent_of_their_mean_size": 13.6}}, "median minutes for one hole on 32 CPUs, with each functional starting from the last one's orbitals": {"PBEsol": 3.1, "r²SCAN": 4.2, "HSE06": 16.4}, "run_times": ["single points of the ground state in VASP, in PBEsol, then r²SCAN, then HSE06, 4 runs (236 atoms): 1,755 to 2,805 s each on 32 vCPUs (AMD EPYC, Intel Xeon).", "single points with a core hole in VASP, in PBEsol, then r²SCAN, then HSE06, 20 runs (236 atoms): 923 to 2,916 s each on 32 vCPUs (AMD EPYC, Intel Xeon).", "single points with a core hole in VASP, in PBEsol, then r²SCAN, 2 runs (236 atoms): 650 to 849 s each on 32 vCPUs (Intel Xeon).", "single points with a core hole and no empty bands in VASP, from PBEsol's ground state, in PBEsol, then r²SCAN (236 atoms): 615 s on 32 vCPUs (Intel Xeon)."]}